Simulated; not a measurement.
{"formula": "LaYGeSe", "space_group": "R3m", "property": "optical response and colour of a metal", "method": {"name": "r²SCAN+rVV10", "program": "dft", "known_error": "In our tests on 21 metals, its reflectance near 633 nm missed the measured one by 4 percentage points in the median, but by 19 to 28 in copper, TiN and AuAl₂, and in an earlier test by 38 in VN."}, "notes": ["The spectrum is that of independent particles, without local fields or spin–orbit coupling. The free electrons' damping isn't calculated, but taken as 0.1 eV. The transitions between bands are smeared by 0.1 eV, and their lifetimes, which would smooth peaks and dips, are left out.", "A reflectance is a flat surface's at normal incidence, and the colour is that of its mirror reflection in daylight. They and ε are means over polarisations. The film is free-standing and has that mean ε, and the sunlight is AM1.5G. The sphere is far smaller than the wavelength, and a value for a range is a mean over photon energy. The dip is the lowest clear local minimum from 390 to 750 nm, and its place is only rough.", "r²SCAN+rVV10 misplaces the f levels of La, so the transitions from or to them are unreliable.", "The lowest plasmon is taken as the first energy at which ε₁ rises through zero with an ε₂ under 2, or under 5 if that zero is sharp. The strongest peak of energy loss can lie far higher. Over 8 eV ε₁ often grazes zero, so the plasmon can be many eV wide, and another zero could have counted. Its energy hasn't been tested against measurement."], "values": {"unscreened_plasma_energy_of_free_electrons_eV": 1.65, "least_unscreened_plasma_energy_over_polarisations_eV": 1.49, "polarisation_of_plasmon_and_onset": "across c", "lowest_plasmon_eV": 14.55, "interband_onset_eV": null, "reflectance_percent": {"450 nm": 33, "550 nm": 31, "633 nm": 34, "650 nm": 35}, "permittivity_at_633_nm": {"ε1": 4.5, "ε2": 8.8}, "dip_in_reflectance": {"wavelength_nm": 580, "reflectance_percent": 31}, "interband_ε2": {"0.5 eV": 15, "0.75 eV": 15, "1 eV": 13, "1.25 eV": 12, "1.5 eV": 12, "2 eV": 8.2, "3 eV": 8.9, "5 eV": 7.4}, "colour_CIELAB": {"L*": 63, "a*": 1, "b*": -2, "C*": 2}, "sunlight_absorbed_by_an_opaque_piece_percent": 63, "daylight_through_a_10_nm_film_percent": 46, "width_of_hyperbolic_range_eV": 0.0, "absorption_of_a_small_sphere_in_water_um2_per_um3": {"400 to 700 nm": 14, "700 to 1350 nm": 6.7}, "mean_interband_ε2_from_800_to_2500_nm": 14}, "structure": {"cell": {"a": 4.247, "c": 20.916}, "sites": [["La", "3a", 0, 0, 0], ["Y", "3a", 0, 0, 0.4917], ["Ge", "3a", 0, 0, 0.7496], ["Se", "3a", 0, 0, 0.2404]], "relaxed_in": "r²SCAN+rVV10", "starting_structure": "a calculated one from the Alexandria database"}, "ground_state": {"method": "r²SCAN+rVV10", "program": "dft", "energy_above_hull_meV_per_atom": 39, "magnetic_order": "none"}, "notes_on_the_results": {"notes": ["The free electrons' plasma energy is 1.65 eV (1.7 across c and 1.5 along c). The plasmon is given for light polarised across c, where the crystal conducts best. That polarisation's ε₁ first rises through zero at 0.30 eV, but with an ε₂ of 33 that is too damped to count as a plasmon. The lowest zero that is sharp, or has little loss, is the plasmon at 14.55 eV.", "For light polarised across c, the ε₂ of the transitions between bands is already over 1 at 0.3 eV, the lowest energy that is looked at, so no onset is given. A clear window, in which it stays under 1 just above the plasmon, is looked for only where the plasmon lies under 5 eV.", "At 633 nm, depending on the polarisation, it reflects 33% across c and 37% along c, a contrast of 4 points.", "The absorption of a small sphere of it in water has no strong, clear peak between 0.5 and 5 eV, but rises to 46 μm² per μm³ by 5 eV. The sphere's plasmon needs ε₁ near −3.5 and a small ε₂.", "From 6.61 eV to 7.11 eV, ε₁ is negative for one polarisation and positive for another, and that is the widest of several such stretches. But to count as hyperbolic it has to be larger in size than ε₂ in both, and no such range is 0.05 eV wide. Within that stretch it comes nearest at 6.80 eV, where ε is −2.0 + 7.2i across c and 1.5 + 6.4i along c."]}, "run_times": {"this_property": ["r²SCAN+rVV10 single point with independent-particle optics (4 atoms, 500 k-points, 75 bands, k·p interpolation between the k-points): 37 s on 4 vCPUs (AMD EPYC)."]}}